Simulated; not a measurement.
{"formula": "Ti3AlN", "space_group": "Cmcm", "property": "surface energy and work function", "of": {"face": "(1 3 0)", "termination": "Al, with 3 Ti at 0.29 Å beneath it as cut"}, "method": {"name": "r²SCAN on a slab", "program": "dft", "known_error": "In our r²SCAN tests, work functions were 0.2 eV too low on average and up to 0.7 (37 faces of 16 crystals), and five elements' mean surface energies within 21% of measurement; compounds' are untested."}, "notes": ["The surface stress is rough: in our test on one face of a metal, it went from 0.8 to 1.9 N/m with the mesh and the thickness.", "The cut breaks 30.3 Ti–Ti (2.75 to 3.14 Å), 13.5 Ti–Al (2.73 to 3.09 Å), 6.7 Ti–N (2.06 Å) and 3.4 Al–Al (3.06 Å) bonds per nm², for the two new faces together.", "The slab is bare and stoichiometric. A learned potential (PET-OMat) chose its cut and starting positions, from which r²SCAN relaxed it. A reconstruction may have been missed, and no other thickness was tried."], "values": {"surface_energy_J_per_m2": 2.08, "work_function_eV": 3.94, "tensile_surface_stress_averaged_over_directions_N_per_m": 1.7, "outer_atoms_move_out_from_slab_middle_A": {"Al": -0.01}}, "structure": {"cell": {"a": 3.057, "b": 10.737, "c": 8.417}, "sites": [["Ti", "4c", 0, 0.036, 0.25], ["Ti", "8f", 0, 0.3749, 0.0353], ["Al", "4c", 0, 0.7482, 0.25], ["N", "4a", 0, 0, 0]], "relaxed_in": "r²SCAN", "starting_structure": "a calculated one from the Alexandria database", "slab": {"atoms": 50, "thickness_A": 11.6, "surface_cell": {"a": 7.06, "b": 8.42, "gamma": 90.0}}}, "ground_state": {"method": "r²SCAN", "program": "dft", "energy_above_hull_meV_per_atom": 0, "magnetic_order": "none"}, "run_times": {"this_property": ["The learned potential PET-OMat, first guess at the structure, which DFT may not use (10 atoms): 10 s on 4 vCPUs (AMD EPYC).", "The learned potential PET-OMat, screening and relaxations of candidate slabs, 3 runs (at most 112 atoms): from 28 s (1 face) to 2.3 min (14 faces) on 16 vCPUs, summing to 3.4 min.", "r²SCAN relaxation in a fixed cell, 4 runs (cell with vacuum): from 28 s (30 atoms, 60 k-points, 5 steps) to 87 s (50 atoms, 30 k-points, 5 steps) on 16 vCPUs, summing to 3.3 min.", "r²SCAN single point, 7 runs: from 23 s (10 atoms, 1,568 k-points) to 52 s (50 atoms, 56 k-points, cell with vacuum) on 16 vCPUs, summing to 4.1 min.", "Together these used 2.9 vCPU-hours.", "These runs were for 4 cuts of its faces together."]}}